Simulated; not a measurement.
{"formula": "Ca4Th3UN8", "space_group": "R-3m", "property": "magnetic ground state among collinear orders", "method": {"name": "r²SCAN", "program": "dft", "known_error": "On compounds of Ce, Yb and the actinides in our tests, it told rightly whether a magnet has a net moment or is an antiferromagnet in 29 of 41, and gave moments to 30 of 43 that have no magnetic order. Its competing phases and elements may have used any of our builds. Put on one zero, their energies agreed within 0.13 meV per atom in nine of ten, but about one magnetic run in fifty ended in another state."}, "notes": ["The moments are spins alone, and a site's is that within a sphere whose radius is about 0.4 of its atom's shortest bond.", "A label such as N2 counts that element's sites, in the structure's order.", "The values with spin–orbit coupling rest on a further run, with no atom moved and the spins started along c. All the others leave it out. A small change in an actinide's spin doesn't show that the coupling matters little.", "The polarisation is averaged over about 0.1 eV.", "A partly filled 5f shell has several states in r²SCAN, and a calculation can end in one that is up to 0.1 eV per atom above the lowest, with another gap and another ranking of the magnetic orders. In our tests, r²SCAN's volumes for metals with moments on uranium ran from 4% too small to 7% too large. In our tests against measurement, r²SCAN bound U₂N₃ too strongly, by 0.12 to 0.15 eV per atom, though it had UN's formation energy right.", "The moments on uranium are the spins alone, without the orbital moment, which opposes the spin and is usually as large or larger. The real moments on uranium, and their order, may be quite different, and in many such metals they vanish.", "r²SCAN can give a metal moments that are too large, or that the real one lacks, and can choose the wrong order."], "caution": "Some of these results are doubtful; see the notes after them.", "structure": {"cell": {"a": 7.241, "c": 17.26}, "sites": [["Ca", "3a", 0, 0, 0], ["Ca", "9e", 0.5, 0, 0], ["Th", "9d", 0.5, 0, 0.5], ["U", "3b", 0, 0, 0.5], ["N", "6c", 0, 0, 0.242], ["N", "18h", 0.1586, 0.8414, 0.5735]], "relaxed_in": "r²SCAN", "starting_structure": "a calculated one from the Alexandria database"}, "values": {"magnetic_order": "ferromagnetic", "kind_of_order_is_decided_in_this_method": true, "net_moment_μB_per_formula_unit": 1.68, "magnetisation_T": 0.075, "site_moments_μB": {"U": 1.23, "N2": -0.03}, "spin_polarisation_at_fermi_level_percent": 60, "with_spin_orbit": {"sizes_of_spin_moments_μB": {"U": 1.11}, "net_spin_moment_μB_per_formula_unit": 1.49}, "without_it_on_the_same_k_points": {"sizes_of_spin_moments_μB": {"U": 1.23}, "net_spin_moment_μB_per_formula_unit": 1.62}, "list_of_orders": [{"order": "parallel spins", "energy_meV_per_magnetic_atom": 0}, {"order": "spins opposed in 1/3 of the U–U pairs at 7.11 Å and 1/3 at 7.24 Å", "energy_meV_per_magnetic_atom": 6.6}, {"order": "spins opposed in all of the U–U pairs at 7.11 Å and none at 7.24 Å", "energy_meV_per_magnetic_atom": 11.1}, {"order": "spins opposed in 2/3 of the U–U pairs at 7.11 Å and 2/3 at 7.24 Å", "energy_meV_per_magnetic_atom": 11.5}]}, "ground_state": {"method": "r²SCAN", "program": "dft", "energy_above_hull_meV_per_atom": 38}, "notes_on_the_results": {"notes": ["By their coarse meshes of k-points, the list's energies can be several meV off.", "This is the lowest state found from eight collinear starts. The list's distances and energies, per U, are from rougher runs with fewer k-points, on the structure relaxed from parallel spins. With the two compared states relaxed and with the full k-points, the best other state of short period (spins opposed in 2/3 of the pairs at 7.11 Å and 2/3 at 7.24 Å) lies 8.5 meV per U higher. An order that turns over less often, as with two layers up and two down, or unevenly, as with one spin in four, lies closer to parallel spins, at +6.5 meV per U with the full k-points, but isn't counted as the best other state. The list leaves out further states, from +15.9 up.", "The ground state's Fermi level lies about 0.4 eV above a gap of about 0.5 eV, with 1 electron between them for every 16 atoms. It isn't a half-metal: the minority spin has a gap of 1.58 eV, but the Fermi level lies 0.30 eV above it. DFT can miss strong correlation in the 5f bands of uranium, so the real states at the Fermi level may be quite different."]}}